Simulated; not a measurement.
{"formula": "Ca6Rh2Pt", "space_group": "Immm", "property": "plasma frequency and Fermi velocity", "method": {"name": "r²SCAN", "program": "The DFT code and BoltzTraP2 26.3.1", "known_error": "In our tests on 28 metals, its plasma frequencies missed the measured ones by 13% in the median and were mostly too high, most of all in the magnets Fe and FeSn, at 1.7 and 2.6 times the measured."}, "notes": ["BoltzTraP2 interpolated the bands from 591 irreducible k-points. The sums over the Fermi surface are at 300 K, without spin–orbit coupling. The plasma frequency is Drude's, unscreened. All electrons are taken to have one mean free path λ, which isn't calculated. Correlations that make electrons heavier are left out."], "structure": {"cell": {"a": 9.498, "b": 9.514, "c": 10.441}, "sites": [["Ca", "8l", 0, 0.3125, 0.2495], ["Ca", "8m", 0.1785, 0, 0.1586], ["Ca", "8n", 0.2773, 0.3259, 0], ["Rh", "4g", 0, 0.1898, 0], ["Rh", "4i", 0, 0, 0.3755], ["Pt", "2b", 0, 0.5, 0.5], ["Pt", "2d", 0.5, 0, 0.5]], "relaxed_in": "r²SCAN", "starting_structure": "a calculated one from the Alexandria database"}, "values": {"plasma_frequency_eV": 2.39, "rms_fermi_velocity_1e5_m_per_s": 3.17, "resistivity_times_mean_free_path_1e-16_ohm_m2": 29.5, "lowest_plasma_frequency_eV": 2.37, "highest_plasma_frequency_eV": 2.41, "resistivity_times_mean_free_path_along_best_axis_1e-16_ohm_m2": 29.0, "resistivity_times_mean_free_path_along_worst_axis_1e-16_ohm_m2": 30.2}, "ground_state": {"method": "r²SCAN", "program": "dft", "energy_above_hull_meV_per_atom": 71, "magnetic_order": "none"}, "notes_on_the_results": {"notes": ["The plasma frequency is 2.41 eV along c, 2.38 along b and 2.37 along a, with a root mean square of 2.39. On their own k-mesh, these sums have 0.57 states per eV and atom at the Fermi level.", "The resistivity times λ is 29.0 × 10⁻¹⁶ Ω m² along c, 29.4 along b and 30.2 along a, with a harmonic mean of 29.5."]}, "run_times": {"this_property": ["r²SCAN single point with band energies, 7 runs (18 atoms, 96 k-points): from 19 s (bands at 38 k-points) to 1.8 min (bands at 320 k-points) on 16 vCPUs (Intel Xeon), summing to 7.3 min.", "BoltzTraP2, band interpolation and Boltzmann transport, 4 runs (18 atoms, 7 bands): from 2 s (38 irreducible k-points) to 4 s (591 irreducible k-points) on 4 vCPUs (AMD EPYC), summing to 10 s.", "Together these used 1.9 vCPU-hours."]}}